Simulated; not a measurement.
{"formula": "Sb3O(PO4)3", "space_group": "P2_1/m", "property": "effective masses", "method": {"name": "r²SCAN without spin–orbit coupling or phonons, as the bare bands' conductivity masses, averaged over each edge's carriers at 300 K", "program": "The DFT code and BoltzTraP2 26.3.1", "known_error": "In our tests against HSE06 with spin–orbit coupling, r²SCAN's mean masses were 8% off for the electrons of 12 semiconductors and 13% off for the holes of nine, which were mostly too light."}, "notes": ["A carrier's mass is the harmonic mean over directions.", "The distance to the next band is the least at one k-point, among the states within 0.1 eV of the edge.", "Spin–orbit coupling on its heavy atoms can change the masses markedly.", "Values are capped at 50 mₑ. A heavier mass is only rough, and the interpolation's noise can make it far too light.", "Coordinates of k are in the reciprocal axes of the conventional cell.", "The remaining notes are on the crystal's structure and ground state.", "The gap in r²SCAN is typically 20 to 30% too narrow, by our tests."], "structure": {"cell": {"a": 7.891, "b": 6.607, "c": 11.384, "beta": 91.37}, "sites": [["Sb", "2a", 0, 0, 0], ["Sb", "2e", 0.2493, 0.25, 0.5248], ["Sb", "2e", 0.6582, 0.25, 0.8085], ["P", "2e", 0.2354, 0.25, 0.2244], ["P", "2e", 0.3398, 0.25, 0.8868], ["P", "2e", 0.8391, 0.25, 0.5418], ["O", "2e", 0.0195, 0.25, 0.5979], ["O", "2e", 0.0784, 0.25, 0.1388], ["O", "2e", 0.1695, 0.25, 0.3502], ["O", "2e", 0.4118, 0.25, 0.7569], ["O", "2e", 0.5195, 0.25, 0.9521], ["O", "2e", 0.7116, 0.25, 0.6443], ["O", "2e", 0.874, 0.25, 0.8898], ["O", "4f", 0.1955, 0.5634, 0.5317], ["O", "4f", 0.2409, 0.0588, 0.9107], ["O", "4f", 0.3434, 0.0608, 0.1999]], "relaxed_in": "r²SCAN", "starting_structure": "a calculated one from the Materials Project"}, "values": {"electron_mass_mₑ": 1.0, "electron_masses_by_direction_mₑ": {"along b": 0.4, "at 14° from the normal to the bc plane": 2.8, "at 14° from c": 13}, "electron_density_of_states_mass_mₑ": 2.0, "effective_density_of_conduction_states_at_300_K_per_cm3": 7.3e+19, "conduction_bottom_at": "zone-boundary point k = (0.5, 0, 0)", "distance_to_the_next_conduction_band_eV": 0.77, "hole_mass_mₑ": 2.4, "hole_masses_by_direction_mₑ": {"along b": 0.95, "along a": 5.5, "along c": "over 50"}, "hole_density_of_states_mass_mₑ": 3.7, "effective_density_of_valence_states_at_300_K_per_cm3": 1.8e+20, "valence_top_at": "zone-boundary point k = (0.5, 0, 0)", "distance_to_the_next_valence_band_eV": 0.78}, "ground_state": {"method": "r²SCAN", "program": "dft", "energy_above_hull_meV_per_atom": 127, "magnetic_order": "none"}, "notes_on_the_results": {"notes": ["Holes, whose edge lies at the zone-boundary point k = (0.5, 0, 0): 0.95 mₑ along b, 5.55 along a and 5400 along c, with a harmonic mean of 2.43. Their density-of-states mass, with all bands and valleys, is 3.75 mₑ. At the edge's own wavevector, the next band lies 0.97 eV lower. Among the states within 0.1 eV of the edge, that vertical distance falls to about 0.78 eV."]}, "run_times": {"this_property": ["r²SCAN single point with band energies, 6 runs (38 atoms, 18 k-points): from 27 s (bands at 30 k-points) to 3.1 min (bands at 254 k-points) on 16 vCPUs, summing to 9.7 min.", "r²SCAN single point with band energies (38 atoms, 18 k-points, bands at 1 k-point): 57 s on 4 vCPUs (Intel Xeon).", "BoltzTraP2, band interpolation and Boltzmann transport (38 atoms, 3 bands, 709 irreducible k-points): 16 s on 4 vCPUs (AMD EPYC).", "Together these used 2.7 vCPU-hours."]}}